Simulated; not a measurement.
{"material": "Sn(100) on Zr-ended ZrB₂(0001) (aluminium diboride structure)", "family": "metal films on borides", "design": {"metal": "Sn(100)", "substrate": "ZrB2(0001):Zr"}, "interface": "Sn(100) on Zr-ended ZrB₂(0001) (aluminium diboride structure)", "metal_structure": "β-tin", "model": "A clean film on a clean face, at 0 K. It is strained to a common cell with at least six of its atoms to a layer, and never to a smaller one or a multiple of that, even where the two lattices match, so it usually meets the face at many different sites. The work of adhesion is the work to part them, or twice the metal's surface energy if that is less. The contact angle follows from it by the Young–Dupré equation.", "method": "r²SCAN+rVV10 with PAW at 450 eV, in the DFT code. The learned potential PET-MAD searched for the face's reconstruction and the film's placing, and DFT relaxed the lowest that it found, with the ceramic's lower half held and the film's outer layers rigid. There is no dipole correction. Each material's crystal and surface energy, and an insulator's band edges, were calculated once beforehand, and aren't among this design's timed runs.", "check_against_measurements": {"summary": "The work of adhesion was compared with published wetting, mostly read at second hand (Samsonov 1973, Passerone 2006 and 2007, and others). Nearly all is of liquid drops, whose works were divided by 0.78, the median ratio of the liquids' measured tensions to the calculated surface energies. On 18 pairs, changes were 1.21 J/m² off, against 1.36 for predicting none. All 18 were calculated to wet fully, though 13 were measured at over 90°, perhaps on oxidised faces. Each value is then twice the metal's surface energy, whatever the substrate. With one disputed pair, Cu on TiB₂, the method is no better than predicting no change. The height is unchecked. Those pairs are all on TiB₂, ZrB₂ and HfB₂, so the other borides are unchecked, as are films of Sb, Bi and compounds.", "properties": {"work of adhesion": {"bar": "missed, with an error in a change of 1.21 J/m² where at most 0.45 was allowed, and 55% of signs right where 80% were needed", "least_change_taken_as_resolved": "1.3 J/m²"}}}, "caution": "Some of these results are doubtful; see the notes after them.", "work_of_adhesion_J_per_m2": 1.19, "work_to_part_J_per_m2": 3.26, "work_to_part_before_sides_relax_J_per_m2": 3.44, "work_to_part_by_PET_MAD_J_per_m2": 2.82, "given_back_as_sides_relax_J_per_m2": {"film": 0.16, "ceramic": 0.02}, "contact_angle_degrees": 0, "metal_surface_energy_J_per_m2": 0.59, "ceramic_surface_energy_mean_of_both_faces_J_per_m2": 4.35, "first_layer_above_highest_ceramic_atom_angstrom": 2.47, "first_layer_to_nearest_ceramic_atom": {"Sn–B": {"least_angstrom": 4.2, "mean_angstrom": 4.24, "film_atoms": 12, "film_atoms_near_the_least": 12, "near_means_within_angstrom": 0.35}, "Sn–Zr": {"least_angstrom": 2.85, "mean_angstrom": 2.92, "film_atoms": 12, "film_atoms_near_the_least": 12, "near_means_within_angstrom": 0.35}}, "in_the_top_angstrom_of_a_cell_of_the_bare_face": "1 Zr", "area_angstrom2": 112.7, "film_principal_strains": [0.0438, -0.0278], "angle_as_laid_between_film_shortest_in_plane_bond_and_face_shortest_repeat_degrees": 2.2, "k_mesh": [3, 3, 1], "structure_relaxed_by_PET_MAD": {"cell_angstrom": [[-7.91, -8.22, 0.0], [3.164, -10.96, 0.0], [0.0, 0.0, 31.111]], "elements": ["B", "B", "B", "B", "B", "B", "B", "B", "B", "B", "B", "B", "B", "B", "B", "B", "B", "B", "B", "B", "B", "B", "B", "B", "B", "B", "Zr", "Zr", "Zr", "Zr", "Zr", "Zr", "Zr", "Zr", "Zr", "Zr", "Zr", "Zr", "Zr", "B", "B", "B", "B", "B", "B", "B", "B", "B", "B", "B", "B", "B", "B", "B", "B", "B", "B", "B", "B", "B", "B", "B", "B", "B", "B", "Zr", "Zr", "Zr", "Zr", "Zr", "Zr", "Zr", "Zr", "Zr", "Zr", "Zr", "Zr", "Zr", "B", "B", "B", "B", "B", "B", "B", "B", "B", "B", "B", "B", "B", "B", "B", "B", "B", "B", "B", "B", "B", "B", "B", "B", "B", "B", "Zr", "Zr", "Zr", "Zr", "Zr", "Zr", "Zr", "Zr", "Zr", "Zr", "Zr", "Zr", "Zr", "Sn", "Sn", "Sn", "Sn", "Sn", "Sn", "Sn", "Sn", "Sn", "Sn", "Sn", "Sn", "Sn", "Sn", "Sn", "Sn", "Sn", "Sn", "Sn", "Sn", "Sn", "Sn", "Sn", "Sn", "Sn", "Sn", "Sn", "Sn", "Sn", "Sn", "Sn", "Sn", "Sn", "Sn", "Sn", "Sn", "Sn", "Sn", "Sn", "Sn", "Sn", "Sn", "Sn", "Sn", "Sn", "Sn", "Sn", "Sn"], "positions_angstrom": [[-3.163, -14.614, 5.5], [-4.745, -11.874, 5.5], [-6.327, -9.134, 5.5], [-1.581, -11.874, 5.5], [-3.163, -9.134, 5.5], [-4.745, -6.394, 5.5], [0.001, -9.134, 5.5], [-1.581, -6.394, 5.5], [-3.163, -3.653, 5.5], [1.583, -6.394, 5.5], [0.001, -3.653, 5.5], [1.583, -11.874, 5.5], [-4.745, -17.354, 5.5], [-1.583, -15.526, 5.5], [-3.165, -12.786, 5.5], [-4.746, -10.046, 5.5], [-0.001, -12.786, 5.5], [-1.583, -10.046, 5.5], [-3.165, -7.306, 5.5], [1.581, -10.046, 5.5], [-0.001, -7.306, 5.5], [-1.583, -4.566, 5.5], [-4.746, -15.526, 5.5], [-6.328, -12.786, 5.5], [-0.001, -1.826, 5.5], [-6.328, -7.306, 5.5], [-3.164, -16.44, 7.142], [-4.746, -13.7, 7.142], [-6.328, -10.96, 7.142], [-1.582, -13.7, 7.142], [-3.164, -10.96, 7.142], [-4.746, -8.22, 7.142], [0.0, -10.96, 7.142], [-1.582, -8.22, 7.142], [-3.164, -5.48, 7.142], [1.582, -8.22, 7.142], [0.0, -5.48, 7.142], [-1.582, -2.74, 7.142], [-7.91, -8.22, 7.142], [-3.164, -14.614, 8.954], [-4.746, -11.874, 8.954], [-6.328, -9.134, 8.954], [-1.582, -11.874, 8.954], [-3.164, -9.134, 8.954], [-4.746, -6.394, 8.954], [0.0, -9.134, 8.954], [-1.582, -6.394, 8.954], [-3.164, -3.653, 8.954], [1.582, -6.394, 8.954], [0.0, -3.653, 8.954], [1.582, -11.874, 8.954], [-4.746, -17.354, 8.954], [-1.582, -15.527, 8.954], [-3.164, -12.787, 8.954], [-4.746, -10.047, 8.954], [0.0, -12.787, 8.954], [-1.582, -10.047, 8.954], [-3.164, -7.307, 8.954], [1.582, -10.047, 8.954], [0.0, -7.307, 8.954], [-1.582, -4.567, 8.954], [-4.746, -15.527, 8.954], [-6.328, -12.787, 8.954], [0.0, -1.827, 8.954], [-6.328, -7.307, 8.954], [-3.164, -16.438, 10.729], [-4.748, -13.701, 10.729], [-6.328, -10.96, 10.731], [-1.579, -13.698, 10.728], [-3.165, -10.955, 10.728], [-4.746, -8.214, 10.732], [-0.0, -10.959, 10.73], [-1.585, -8.216, 10.739], [-3.16, -5.477, 10.739], [1.578, -8.221, 10.732], [0.0, -5.482, 10.74], [-1.577, -2.74, 10.733], [0.0, 0.001, 10.73], [-3.16, -14.611, 12.501], [-4.749, -11.877, 12.503], [-6.327, -9.127, 12.513], [-1.584, -11.865, 12.501], [-3.175, -9.13, 12.518], [-4.748, -6.375, 12.52], [-0.012, -9.142, 12.52], [-1.582, -6.391, 12.537], [-3.156, -3.641, 12.516], [1.587, -6.402, 12.52], [0.016, -3.659, 12.521], [1.589, -11.875, 12.513], [-4.751, -17.355, 12.512], [-1.582, -15.515, 12.51], [-3.165, -12.784, 12.498], [-4.751, -10.035, 12.505], [0.014, -12.783, 12.504], [-1.587, -10.049, 12.51], [-3.168, -7.29, 12.526], [1.579, -10.054, 12.512], [-0.008, -7.314, 12.526], [-1.567, -4.567, 12.526], [-4.751, -15.533, 12.505], [-6.32, -12.789, 12.515], [0.013, -1.824, 12.513], [-6.333, -7.296, 12.511], [-3.189, -16.417, 14.227], [-4.716, -13.729, 14.227], [-6.293, -10.949, 14.241], [-1.567, -13.654, 14.208], [-3.205, -10.965, 14.215], [-4.759, -8.171, 14.23], [-0.0, -10.99, 14.234], [-1.623, -8.245, 14.239], [-3.164, -5.42, 14.242], [1.554, -8.252, 14.231], [0.045, -5.505, 14.248], [-1.53, -2.749, 14.233], [3.169, -10.957, 14.24], [-8.126, -15.786, 16.758], [-10.976, -10.389, 16.719], [-5.104, -15.432, 16.752], [-7.756, -10.037, 16.736], [-12.402, -18.012, 16.741], [-10.049, -23.305, 16.698], [-6.391, -18.394, 16.736], [-9.183, -12.856, 16.769], [-3.232, -18.129, 16.732], [-5.725, -12.53, 16.755], [-9.572, -18.892, 16.703], [-11.165, -15.242, 16.721], [-9.571, -19.35, 19.633], [-11.109, -14.245, 19.575], [-6.316, -18.582, 19.689], [-8.026, -13.076, 19.613], [-4.694, -12.428, 19.643], [-6.343, -6.826, 19.671], [-8.932, -16.385, 19.657], [-7.679, -21.782, 19.672], [-5.837, -15.481, 19.696], [-7.655, -10.077, 19.684], [-12.467, -17.591, 19.715], [-10.535, -22.975, 19.618], [-8.479, -16.297, 22.677], [-10.061, -10.817, 22.677], [-5.315, -15.383, 22.677], [-6.897, -9.903, 22.677], [-11.643, -17.21, 22.677], [-10.061, -22.69, 22.677], [-6.897, -18.808, 22.677], [-8.479, -13.328, 22.677], [-3.733, -17.895, 22.677], [-5.315, -12.415, 22.677], [-10.061, -19.722, 22.677], [-11.643, -14.242, 22.677], [-9.27, -19.494, 25.611], [-10.852, -14.013, 25.611], [-6.106, -18.58, 25.611], [-7.688, -13.1, 25.611], [-4.524, -12.187, 25.611], [-6.106, -6.707, 25.611], [-9.27, -16.525, 25.611], [-7.688, -22.005, 25.611], [-6.106, -15.612, 25.611], [-7.688, -10.132, 25.611], [-12.434, -17.438, 25.611], [-10.852, -22.919, 25.611]]}, "structure_relaxed_by_DFT": {"cell_angstrom": [[-7.91, -8.22, 0.0], [3.164, -10.96, 0.0], [0.0, 0.0, 31.111]], "elements": ["B", "B", "B", "B", "B", "B", "B", "B", "B", "B", "B", "B", "B", "B", "B", "B", "B", "B", "B", "B", "B", "B", "B", "B", "B", "B", "Zr", "Zr", "Zr", "Zr", "Zr", "Zr", "Zr", "Zr", "Zr", "Zr", "Zr", "Zr", "Zr", "B", "B", "B", "B", "B", "B", "B", "B", "B", "B", "B", "B", "B", "B", "B", "B", "B", "B", "B", "B", "B", "B", "B", "B", "B", "B", "Zr", "Zr", "Zr", "Zr", "Zr", "Zr", "Zr", "Zr", "Zr", "Zr", "Zr", "Zr", "Zr", "B", "B", "B", "B", "B", "B", "B", "B", "B", "B", "B", "B", "B", "B", "B", "B", "B", "B", "B", "B", "B", "B", "B", "B", "B", "B", "Zr", "Zr", "Zr", "Zr", "Zr", "Zr", "Zr", "Zr", "Zr", "Zr", "Zr", "Zr", "Zr", "Sn", "Sn", "Sn", "Sn", "Sn", "Sn", "Sn", "Sn", "Sn", "Sn", "Sn", "Sn", "Sn", "Sn", "Sn", "Sn", "Sn", "Sn", "Sn", "Sn", "Sn", "Sn", "Sn", "Sn", "Sn", "Sn", "Sn", "Sn", "Sn", "Sn", "Sn", "Sn", "Sn", "Sn", "Sn", "Sn", "Sn", "Sn", "Sn", "Sn", "Sn", "Sn", "Sn", "Sn", "Sn", "Sn", "Sn", "Sn"], "positions_angstrom": [[-3.163, -14.614, 5.5], [-4.745, -11.874, 5.5], [-6.327, -9.134, 5.5], [-1.581, -11.874, 5.5], [-3.163, -9.134, 5.5], [-4.745, -6.394, 5.5], [0.001, -9.134, 5.5], [-1.581, -6.394, 5.5], [-3.163, -3.653, 5.5], [1.583, -6.394, 5.5], [0.001, -3.653, 5.5], [1.583, -11.874, 5.5], [-4.745, -17.354, 5.5], [-1.583, -15.526, 5.5], [-3.165, -12.786, 5.5], [-4.746, -10.046, 5.5], [-0.001, -12.786, 5.5], [-1.583, -10.046, 5.5], [-3.165, -7.306, 5.5], [1.581, -10.046, 5.5], [-0.001, -7.306, 5.5], [-1.583, -4.566, 5.5], [-4.746, -15.526, 5.5], [-6.328, -12.786, 5.5], [-0.001, -1.826, 5.5], [-6.328, -7.306, 5.5], [-3.164, -16.44, 7.142], [-4.746, -13.7, 7.142], [-6.328, -10.96, 7.142], [-1.582, -13.7, 7.142], [-3.164, -10.96, 7.142], [-4.746, -8.22, 7.142], [0.0, -10.96, 7.142], [-1.582, -8.22, 7.142], [-3.164, -5.48, 7.142], [1.582, -8.22, 7.142], [0.0, -5.48, 7.142], [-1.582, -2.74, 7.142], [-7.91, -8.22, 7.142], [-3.164, -14.614, 8.954], [-4.746, -11.874, 8.954], [-6.328, -9.134, 8.954], [-1.582, -11.874, 8.954], [-3.164, -9.134, 8.954], [-4.746, -6.394, 8.954], [0.0, -9.134, 8.954], [-1.582, -6.394, 8.954], [-3.164, -3.653, 8.954], [1.582, -6.394, 8.954], [0.0, -3.653, 8.954], [1.582, -11.874, 8.954], [-4.746, -17.354, 8.954], [-1.582, -15.527, 8.954], [-3.164, -12.787, 8.954], [-4.746, -10.047, 8.954], [0.0, -12.787, 8.954], [-1.582, -10.047, 8.954], [-3.164, -7.307, 8.954], [1.582, -10.047, 8.954], [0.0, -7.307, 8.954], [-1.582, -4.567, 8.954], [-4.746, -15.527, 8.954], [-6.328, -12.787, 8.954], [0.0, -1.827, 8.954], [-6.328, -7.307, 8.954], [-3.163, -16.438, 10.733], [-4.745, -13.704, 10.733], [-6.324, -10.962, 10.734], [-1.578, -13.698, 10.732], [-3.166, -10.958, 10.733], [-4.746, -8.216, 10.735], [0.0, -10.961, 10.733], [-1.584, -8.22, 10.737], [-3.16, -5.477, 10.736], [1.58, -8.225, 10.735], [0.003, -5.484, 10.738], [-1.574, -2.741, 10.735], [0.002, -0.0, 10.734], [-3.158, -14.612, 12.493], [-4.745, -11.879, 12.496], [-6.325, -9.13, 12.508], [-1.583, -11.869, 12.493], [-3.178, -9.136, 12.504], [-4.748, -6.375, 12.506], [-0.012, -9.148, 12.509], [-1.579, -6.394, 12.517], [-3.153, -3.636, 12.5], [1.593, -6.408, 12.502], [0.022, -3.66, 12.51], [1.592, -11.876, 12.506], [-4.748, -17.358, 12.506], [-1.582, -15.513, 12.499], [-3.163, -12.786, 12.501], [-4.75, -10.042, 12.5], [0.014, -12.784, 12.495], [-1.59, -10.056, 12.502], [-3.17, -7.295, 12.504], [1.582, -10.057, 12.497], [-0.005, -7.322, 12.504], [-1.563, -4.565, 12.504], [-4.747, -15.537, 12.497], [-6.314, -12.793, 12.504], [0.014, -1.826, 12.499], [-6.332, -7.3, 12.497], [-3.178, -16.424, 14.212], [-4.721, -13.728, 14.204], [-6.299, -10.957, 14.225], [-1.566, -13.667, 14.192], [-3.197, -10.967, 14.21], [-4.755, -8.172, 14.206], [0.001, -10.985, 14.215], [-1.631, -8.242, 14.204], [-3.152, -5.425, 14.193], [1.549, -8.254, 14.207], [0.043, -5.519, 14.203], [-1.528, -2.753, 14.211], [3.17, -10.96, 14.224], [-8.258, -15.874, 16.701], [-10.926, -10.582, 16.699], [-5.338, -15.372, 16.719], [-7.64, -10.052, 16.698], [-12.228, -17.81, 16.732], [-10.345, -23.095, 16.671], [-6.431, -18.463, 16.694], [-8.999, -12.871, 16.695], [-3.27, -18.035, 16.689], [-5.318, -12.343, 16.716], [-9.55, -19.146, 16.687], [-11.225, -15.02, 16.687], [-9.545, -19.382, 19.586], [-11.099, -14.308, 19.572], [-6.256, -18.526, 19.611], [-8.15, -13.018, 19.557], [-4.638, -12.375, 19.588], [-6.362, -6.806, 19.594], [-8.9, -16.423, 19.587], [-7.709, -21.844, 19.611], [-5.94, -15.344, 19.617], [-7.635, -10.058, 19.605], [-12.454, -17.531, 19.66], [-10.569, -22.991, 19.566], [-8.519, -16.294, 22.582], [-10.101, -10.814, 22.582], [-5.355, -15.38, 22.582], [-6.937, -9.9, 22.582], [-11.683, -17.207, 22.582], [-10.101, -22.687, 22.582], [-6.937, -18.806, 22.582], [-8.519, -13.326, 22.582], [-3.773, -17.892, 22.582], [-5.355, -12.412, 22.582], [-10.101, -19.719, 22.582], [-11.683, -14.239, 22.582], [-9.31, -19.491, 25.516], [-10.892, -14.01, 25.516], [-6.146, -18.577, 25.516], [-7.728, -13.097, 25.516], [-4.564, -12.184, 25.516], [-6.146, -6.704, 25.516], [-9.31, -16.522, 25.516], [-7.728, -22.002, 25.516], [-6.146, -15.609, 25.516], [-7.728, -10.129, 25.516], [-12.474, -17.436, 25.516], [-10.892, -22.916, 25.516]]}, "work_of_adhesion_is_capped": "The calculated work to part is larger than the metal's own work of cohesion, so the work of adhesion is the latter. The work to part is the interface's, and a margin of under about 0.1 J/m² doesn't settle which would break first.", "notes_on_the_results": {"warnings": ["The first layer's atoms have moved sideways against one another by 0.6 Å in rms, so that layer has turned or rearranged under the rest of the film, and the results are for that structure. In PET-MAD this placing takes 2.82 J/m² to part, against a median of 2.82 for all 16."]}, "run_times": ["search of a film's placings with PET-MAD (165 atoms): 171 s on 16 vCPUs (AMD EPYC).", "r²SCAN+rVV10 relaxation of a slab, 5 runs (48 to 165 atoms): 107 to 707 s each on 16 vCPUs (AMD EPYC, Intel Xeon)."]}